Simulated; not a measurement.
{"formula": "VOF3", "space_group": "P2_1/c", "property": "spin–orbit splittings at the band edges", "method": {"name": "r²SCAN with spin–orbit coupling", "program": "dft", "known_error": "In our tests on 11 semiconductors with no atom heavier than tellurium, r²SCAN's split-off energies were typically 5% under the measured ones (in Carrier and Wei, arXiv:cond-mat/0403409), while its gaps are usually too narrow, and its spin splittings have had only one test against measurement (Sakano et al., arXiv:1205.3005)."}, "notes": ["The bands, and so the gap, were made self-consistent with spin–orbit coupling, with no atom moved.", "The crystal has an inversion, which with time reversal keeps every level twofold, so no band's spins are split.", "Coordinates of k are in the reciprocal axes of the conventional cell.", "The remaining notes are on the crystal's structure and ground state.", "A crystal with this formula and space group has been made, but this one began from another, predicted structure, and needn't have the same arrangement of atoms.", "In our tests on thirteen oxides of pentavalent V, the gap in r²SCAN was from 13% narrower than the measured one to 30% wider, and more often wider."], "caution": "The crystal's structure or ground state is in some doubt; see the notes after the results.", "values": {"r²SCAN_gap_without_the_coupling_eV": 3.76, "r²SCAN_gap_with_the_coupling_eV": 3.76, "valence_top_at": "near k = (0.37, 0, 0.46)", "conduction_bottom_at": "zone-boundary point k = (0.5, 0, 0)", "valence_spin_splitting_meV": 0, "valence_spin_splitting_coefficient_α_eV_Å": 0, "conduction_spin_splitting_meV": 0, "conduction_spin_splitting_coefficient_α_eV_Å": 0}, "structure": {"cell": {"a": 4.714, "b": 12.022, "c": 4.706, "beta": 72.78}, "sites": [["V", "4e", -0.0199, 0.1567, 0.2787], ["O", "4e", 0.24, 0.5709, 0.0297], ["F", "4e", 0.2235, 0.7068, 0.4818], ["F", "4e", 0.2175, 0.1927, 0.5009], ["F", "4e", 0.2331, 0.0768, 0.0224]], "relaxed_in": "r²SCAN+rVV10", "starting_structure": "a calculated one from the Materials Project"}, "ground_state": {"method": "r²SCAN+rVV10", "program": "dft", "energy_above_hull_meV_per_atom": 15, "magnetic_order": "none"}, "notes_on_the_results": {"notes": ["Without the coupling, neither edge is a threefold level that lies clear of the other bands, so no split-off energy is given.", "The remaining notes are on the crystal's structure and ground state.", "The crystal's relaxation moved far from the starting structure.", "The crystal lies 15 meV per atom above another structure of this formula, one from our own calculations in space group P2_1/c too but with its atoms arranged differently."]}, "run_times": {"this_property": ["r²SCAN single point (20 atoms, 32 k-points): 12 s on 4 vCPUs (Intel Xeon).", "r²SCAN single point (20 atoms, 189 k-points): 10 s on 16 vCPUs (Intel Xeon).", "r²SCAN single point with band energies, 2 runs (20 atoms, 32 k-points): 8 s (bands at 40 k-points) and 18 s (bands at 112 k-points) on 16 vCPUs (Intel Xeon).", "r²SCAN single point with band energies (20 atoms, 32 k-points, bands at 17 k-points): 11 s on 4 vCPUs (Intel Xeon).", "r²SCAN+SOC single point with band energies (20 atoms, 32 k-points, with a search for the band edges over many further k-points): 11 s on 16 vCPUs (Intel Xeon).", "Together these used 14 vCPU-minutes."]}}